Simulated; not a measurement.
{"formula": "Sr2FeGeO6", "space_group": "Fm-3m", "property": "band gap", "method": {"name": "HSE06, without phonons or spin–orbit coupling", "program": "dft", "known_error": "In our tests HSE06 and r²SCAN disagreed on which magnets are half-metals, as on Co₂MnSi and Co₂FeSi, and we have no test of one spin's gap against measurement."}, "notes": ["HSE06 exaggerates a metal's splitting of the spins, and can make a half-metal of one that really has no such gap, or no moments.", "The calculation keeps the crystal's symmetry, so it could miss a gap that needs orbitals or charges to order, or atoms to pair.", "The remaining notes are on the crystal's structure and ground state.", "r²SCAN+U can choose the wrong magnetic order, or give one to a crystal that really has none."], "caution": "The crystal's structure or ground state is in some doubt; see the notes after the results.", "values": {"band_gap_eV": 0.0, "gap_of_one_spin_eV": 2.93, "sizes_of_the_largest_moments_within_atomic_spheres_μB": {"Fe": 3.61}}, "structure": {"cell": {"a": 7.683}, "sites": [["Sr", "8c", 0.25, 0.25, 0.25], ["Fe", "4a", 0, 0, 0], ["Ge", "4b", 0.5, 0.5, 0.5], ["O", "24e", 0.2535, 0, 0]], "relaxed_in": "r²SCAN+U (U = 2.5 eV on Fe)", "starting_structure": "a calculated one from the Alexandria database"}, "ground_state": {"method": "r²SCAN+U", "program": "dft", "energy_above_hull_meV_per_atom": 67, "band_gap_eV": 0.0, "magnetic_order": "ferromagnetic"}, "notes_on_the_results": {"notes": ["It is a half-metal in HSE06: the minority spin has a gap of 2.93 eV, with the Fermi level about 0.4 eV above the gap's lower edge.", "In r²SCAN+U it isn't a half-metal.", "The remaining notes are on the crystal's structure and ground state.", "The crystal comes out as a metal with its U, which suits insulators: a U favours moments, and an order of charges or orbitals that would open a gap can be missed."]}, "run_times": {"this_property": ["HSE06 single point with band energies, 2 runs (10 atoms, 5×5×5 k-mesh, bands at 7 k-points, spin-polarised): 30 to 36 s each on 16 vCPUs (AMD EPYC).", "PBEsol+U single point, 2 runs (10 atoms, 3×3×3 k-mesh, spin-polarised): 5 s each on 4 vCPUs (AMD EPYC).", "PBEsol+U search for the lowest filling of the orbitals (10 atoms, 3×3×3 k-mesh, spin-polarised, light settings): 3 s on 4 vCPUs (AMD EPYC).", "Together these used 18 vCPU-minutes."]}}